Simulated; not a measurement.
{"formula": "Fe3Ni3Pd2", "space_group": "Pmmm", "property": "magnetic moments under pressure", "method": {"name": "r²SCAN, from cells of slightly less and more volume with the shape and atoms relaxed, at 0 K", "program": "dft", "known_error": "In our tests of r²SCAN on three strongly magnetic metals, the net moment's fall with pressure was within 12% of the measured one in two of them, but three times too small in YFe₂, and in 29 crystals whose d ln m/d ln V was 1 or more, another meta-GGA found no magnetic order in half, and typically differed by a factor of two in the rest."}, "notes": ["The remaining notes are on the crystal's structure and ground state.", "r²SCAN puts the magnetic metals Cr, Fe and Co too low in energy beside many of their compounds, so one that has been made can seem unstable, most of all where that element is among its competing phases.", "r²SCAN can give a metal moments that are too large, or that the real one lacks, and can choose the wrong order."], "structure": {"cell": {"a": 3.654, "b": 3.69, "c": 7.3}, "sites": [["Fe", "1a", 0, 0, 0], ["Fe", "2s", 0.5, 0, 0.2539], ["Ni", "1c", 0, 0, 0.5], ["Ni", "1f", 0.5, 0.5, 0], ["Ni", "1h", 0.5, 0.5, 0.5], ["Pd", "2r", 0, 0.5, 0.2533]], "relaxed_in": "r²SCAN", "starting_structure": "a calculated one from the Alexandria database"}, "values": {"log_moment_slope_with_log_volume": 0.54, "hydrostatic_bulk_modulus_GPa": 186}, "ground_state": {"method": "r²SCAN", "program": "dft", "energy_above_hull_meV_per_atom": 39, "magnetic_order": "ferromagnetic"}, "notes_on_the_results": {"notes": ["With 2% less and more volume (steps of 0.02 in ln V), and the shape and atoms relaxed, in the same magnetic order, the pressure changes by +3.89 and −3.56 GPa, which is a bulk modulus of 186 GPa. Each 1% of volume changes a by 0.33%, b by 0.31% and c by 0.36%.", "The integral of the spin density's size, which is 1.74 μB per atom, changes by −1.12% when squeezed and by +1.03% when stretched, so d ln m/d ln V is 0.54. The net moment changes by −0.133 and +0.118 μB per formula unit."]}, "run_times": {"this_property": ["r²SCAN relaxation in a fixed cell, 6 runs (8 atoms, 900 k-points, spin-polarised): from 20 s (4 steps) to 54 s (3 steps) on 16 vCPUs, summing to 3.5 min."]}}